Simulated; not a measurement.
{"formula": "LiAcPuO6", "space_group": "P312", "property": "effective masses", "method": {"name": "r²SCAN without spin–orbit coupling or phonons, as the bare bands' conductivity masses, averaged over each edge's carriers at 300 K", "program": "The DFT code and BoltzTraP2 26.3.1"}, "notes": ["A carrier's mass is the harmonic mean over directions.", "The distance to the next band is the least at one k-point, among the states within 0.1 eV of the edge.", "Values are capped at 50 mₑ. A heavier mass is only rough, and the interpolation's noise can make it far too light.", "In reality an actinide's 5f bands are much changed by spin–orbit coupling and by correlation, which are left out, so the figures for any edge that is made of them are only a rough guide.", "Coordinates of k are in the reciprocal axes of the conventional cell.", "The remaining notes are on the crystal's structure and ground state.", "The ground state's two gaps alone don't show whether spin–orbit coupling has inverted the bands.", "Where empty 5f levels set the gap, that in r²SCAN can be far narrower than a hybrid functional's, and we haven't tested it against measurement.", "With spin–orbit coupling a gap in r²SCAN is usually too narrow, unless the bands are inverted, so it needn't be nearer the real one than the gap without."], "caution": "Some of these results are doubtful; see the notes after them.", "values": {"electron_mass_mₑ": "over 50", "electron_masses_by_direction_mₑ": {"in the ab plane": "over 50", "along c": "over 50"}, "electron_density_of_states_mass_mₑ": 49, "effective_density_of_conduction_states_at_300_K_per_cm3": 8.6e+21, "conduction_bottom_at": "A", "distance_to_the_next_conduction_band_eV": 0.93, "hole_mass_mₑ": 2.3, "hole_masses_by_direction_mₑ": {"in the ab plane": 4.6, "along c": 1.2}, "hole_density_of_states_mass_mₑ": 3.3, "effective_density_of_valence_states_at_300_K_per_cm3": 1.5e+20, "valence_top_at": "Γ", "distance_to_the_next_valence_band_eV": 0.39}, "structure": {"cell": {"a": 5.34, "c": 5.359}, "sites": [["Li", "1a", 0, 0, 0], ["Ac", "1d", "1/3", "2/3", 0.5], ["Pu", "1e", "2/3", "1/3", 0], ["O", "6l", 0.3548, 0.0474, 0.2093]], "relaxed_in": "r²SCAN", "starting_structure": "a calculated one from the Alexandria database"}, "ground_state": {"method": "r²SCAN", "program": "dft", "energy_above_hull_meV_per_atom": 138, "magnetic_order": "none"}, "notes_on_the_results": {"notes": ["Electrons, whose edge lies at A: 920 mₑ in the ab plane and 140 along c, with a harmonic mean of 310. Their density-of-states mass, with all bands and valleys, is 48.9 mₑ. At the edge's own wavevector, the next band lies 1.21 eV higher. Among the states within 0.1 eV of the edge, that vertical distance falls to about 0.93 eV.", "With spin–orbit coupling the valence top is at a point near k = (0.18, 0, 0), so the holes' masses may differ from these.", "The gap of these bands, 0.40 eV, is well under HSE06's with spin–orbit coupling, 1.76, so their edges may be other states than the real ones, or have other shapes."], "on_the_method": {"known_error": "We have no test on bands as narrow as its electrons', whose masses depend strongly on the functional, and whose real carriers often hop as small polarons."}}, "run_times": {"this_property": ["r²SCAN single point with band energies, 2 runs (9 atoms, 6×6×6 k-mesh): 32 s (bands at 50 k-points) and 34 s (bands at 65 k-points) on 4 vCPUs (Intel Xeon).", "r²SCAN single point with band energies, 3 runs (9 atoms, 6×6×6 k-mesh): from 7 s (bands at 320 k-points) to 22 s (bands at 177 k-points) on 16 vCPUs, summing to 48 s.", "BoltzTraP2, band interpolation and Boltzmann transport (9 atoms, 3 bands, 252 irreducible k-points): 6 s on 4 vCPUs (AMD EPYC).", "Together these used 18 vCPU-minutes."]}}